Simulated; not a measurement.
{"formula": "C16H12N2O4PbS", "space_group": "P-1", "property": "refractive index and optical absorption", "method": {"name": "r²SCAN+rVV10 by independent particles, moved to HSE06's gap, without excitons, local fields, phonons or spin–orbit coupling", "program": "dft", "known_error": "In our tests on 54 crystals with direct gaps over 1.2 eV, it missed the refractive index measured below the gap by 3% on average, while Abbe numbers were about a quarter too high, and absorption near the edge was often only half the measured."}, "notes": ["Local fields would lower the index and the absorption most for light polarised perpendicular to its chains. If p, d or f levels of Pb form a band edge, spin–orbit coupling mixes them, which can brighten a weak or forbidden transition, though not one that parity forbids, and can shrink the spread between polarisations.", "The onsets share the error of HSE06's gap. In our tests on 150 semiconductors to which it gave 1 to 4 eV, HSE06 missed the measured gap by 0.3 eV on average, and was up to about 1 eV too narrow in ionic ones.", "Coordinates of k are in the reciprocal axes of the conventional cell.", "The remaining notes are on the crystal's structure and ground state.", "The gap in r²SCAN+rVV10 is typically 20 to 30% too narrow, by our tests."], "structure": {"cell": {"a": 8.126, "b": 8.729, "c": 10.749, "alpha": 76.35, "beta": 80.64, "gamma": 78.05}, "sites": [["N", "2i", 0.0672, 0.2391, 0.3542], ["N", "2i", 0.1883, 0.5129, 0.5976], ["H", "2i", 0.0546, 0.0491, 0.7888], ["H", "2i", 0.1821, 0.7308, 0.1672], ["H", "2i", 0.1463, 0.9432, 0.9739], ["H", "2i", 0.234, 0.1204, 0.2299], ["H", "2i", 0.2652, 0.9247, 0.6342], ["H", "2i", 0.3, 0.9549, 0.0696], ["H", "2i", 0.3793, 0.921, 0.4015], ["H", "2i", 0.3547, 0.3079, 0.6575], ["H", "2i", 0.3903, 0.4968, 0.2476], ["H", "2i", 0.4127, 0.3006, 0.1449], ["H", "2i", 0.4975, 0.2909, 0.4332], ["H", "2i", 0.4999, 0.7192, 0.0127], ["Pb", "2i", 0.0608, 0.5364, 0.8324], ["C", "2i", 0.0036, 0.1416, 0.7113], ["C", "2i", 0.0084, 0.2475, 0.4776], ["C", "2i", 0.0757, 0.1336, 0.5825], ["C", "2i", 0.1275, 0.74, 0.2648], ["C", "2i", 0.1289, 0.6256, 0.4975], ["C", "2i", 0.1952, 0.1246, 0.3307], ["C", "2i", 0.1966, 0.6218, 0.368], ["C", "2i", 0.1911, 0.1805, 0.9622], ["C", "2i", 0.2126, 0.0134, 0.5548], ["C", "2i", 0.2529, 0.0014, 0.9759], ["C", "2i", 0.2744, 0.0108, 0.4281], ["C", "2i", 0.3141, 0.3961, 0.5735], ["C", "2i", 0.3331, 0.499, 0.3458], ["C", "2i", 0.3329, 0.6554, 0.9036], ["C", "2i", 0.3918, 0.3856, 0.4486], ["C", "2i", 0.4719, 0.7431, 0.9134], ["O", "2i", 0.0748, 0.2216, 0.0465], ["O", "2i", 0.2589, 0.2734, 0.8684], ["O", "2i", 0.2678, 0.5725, 0.0029], ["O", "2i", 0.2897, 0.6718, 0.7912], ["S", "2i", 0.4224, 0.9569, 0.8517]], "relaxed_in": "r²SCAN+rVV10", "starting_structure": "a measured one from the Crystallography Open Database"}, "values": {"refractive_index_at_long_wavelengths": 1.91, "electronic_permittivity": 3.67, "refractive_index_at_589_nm": 1.99, "refractive_index_at_589_nm_by_polarisation": {"at 34° from a": 1.7, "at 27° from c": 2.03, "at 49° from b": 2.19}, "birefringence_at_long_wavelengths": 0.413, "birefringence_at_589_nm": 0.489, "abbe_number": 16, "onset_of_direct_absorption_at_1_per_μm_eV": 3.11, "onset_above_band_gap_eV": 0.03, "onset_of_direct_absorption_at_10_per_μm_eV": 4.02, "direct_absorption_at_589_nm_per_μm": 0, "efficiency_of_an_ideal_solar_cell_0.5_μm_thick_by_direct_absorption_percent": 2.7}, "ground_state": {"method": "r²SCAN+rVV10", "program": "dft", "energy_above_hull_meV_per_atom": 201, "magnetic_order": "none"}, "notes_on_the_results": {"notes": ["Every transition is moved up by 0.93 eV, which makes the least direct gap 3.11 eV, as in HSE06. The band gap in HSE06 is 3.08 eV, and without phonons nothing is absorbed between the two.", "The transition across r²SCAN+rVV10's least direct gap, at a point near k = (0.29, −0.06, 0.06), is weak: its Kane energy 2|p|²/m is 0.04 eV, as a mean over polarisations. The first transition at that point whose mean Kane energy is 1 eV or more lies 1.57 eV higher.", "Some polarisation reaches 1 per μm at 3.11 eV, and each has done so by 3.76 eV. But they don't all reach it at once until 4.10 eV.", "Up to 10 eV, the mean ε₂, smoothed by 0.1 eV, has peaks of 5.4 at 4.9 eV, 2.6 at 6.0 eV and 3.4 at 8.0 eV.", "Sunlight (AM1.5G) offers 1.4 mA/cm² above the band gap of 3.08 eV, of which a film 500 nm thick on a mirror, with no reflection at its front, absorbs 1.1. With only the radiative loss of a perfect absorber with that gap, a film's efficiency would be 2.7%."]}, "run_times": {"this_property": ["HSE06 single point with band energies (72 atoms, 12 k-points, bands at 8 k-points): 44 s on 32 vCPUs (AMD EPYC).", "r²SCAN+rVV10 single point with independent-particle optics (72 atoms, 32 k-points, 304 bands, k·p interpolation between the k-points): 95 s on 16 vCPUs (AMD EPYC).", "r²SCAN+rVV10 single point with independent-particle optics (72 atoms, 32 k-points, 1 k-point for the optics, 93 empty bands): 54 s on 16 vCPUs (AMD EPYC).", "Together these used 63 vCPU-minutes."]}}